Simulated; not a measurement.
{"formula": "PtSnTe", "space_group": "Pca2_1", "property": "doping limits", "method": {"name": "r²SCAN supercells of the charged native defects, at one k-point, corrected for their size, and set against HSE06's band edges", "program": "VASP 6.6.1, with our DFT code for the band edges and the permittivity, and pydefect 0.10.1 for the correction", "known_error": "Where two crystals' limits differed by 0.75 eV or more, the one with the lower value had reached the higher measured carrier density in 26 of 26 p-type pairs, mostly against three oxides, and 36 of 47 n-type ones, and in wide gaps the limits can be too hopeful by 0.7 eV or more."}, "notes": ["A limit is the Fermi level at which the first of these native defects costs nothing, and says nothing of whether a dopant dissolves or is shallow."], "caution": "Some of these results are doubtful; see the notes after them.", "structure": {"cell": {"a": 6.542, "b": 6.567, "c": 6.528}, "sites": [["Pt", "4a", 0.0043, 0.2452, 0], ["Sn", "4a", 0.1286, 0.1189, 0.37], ["Te", "4a", 0.1247, 0.6287, 0.1229]], "relaxed_in": "r²SCAN", "starting_structure": "a calculated one from the Materials Cloud three-dimensional crystals database, as copied in the data set Massive Atomic Diversity"}, "values": {"host_band_gap_eV": 0.17, "p_type_limit_above_valence_band_eV": -0.36, "n_type_limit_below_conduction_band_eV": -0.96, "growth_for_these_limits": "the best for each doping"}, "ground_state": {"method": "r²SCAN", "program": "our DFT code", "energy_above_hull_meV_per_atom": 0, "magnetic_order": "none"}, "notes_on_the_results": {"notes": ["The limits are from vacancies of Pt, Sn and Te; interstitial Pt, Sn and Te; the antisites Pt on Sn, Pt on Te, Sn on Pt, Sn on Te, Te on Pt and Te on Sn. Net charges are in brackets, with any spin. The elements' usual charges are no guide here, so each is taken with its electrons paired at growing charges of both signs, up to one that is too great for it, and beyond 4 only as far as its ions' full charges lead. Unpaired electrons are tried where one of those states has a level for them. A listed state needn't be the defect's stable one anywhere in the gap, and at a high charge may include carriers that the host traps beside it. A defect that rebuilds its bonds in a way that wasn't calculated may cost less, which would make a limit too hopeful. The supercell has 48 atoms, and its images lie 11.3 Å apart. There, at one mean-value k-point, away from Γ, VASP relaxed 126 defect structures with PBEsol, and then, with r²SCAN, each defect's best at each charge that it held. A relaxation stops, often at its first step in the second functional, once it is predicted to gain under 4 meV more in the first or 8 meV in the second, and that gain is counted. One that runs out of steps may have up to 50 meV left. The size correction (after Kumagai and Oba) uses a static permittivity of 29 to 30 by axis, from our DFT code's perturbation theory with r²SCAN. That functional gives this crystal a direct gap of only 0.25 eV, so the permittivity is a rough one, from a coarse k-mesh that avoids the points of high symmetry.", "Aligned by the mean electrostatic potential, HSE06's valence-band top lies 0.15 eV below r²SCAN's, and its conduction-band bottom 0.05 eV below r²SCAN's, whose gap is 0.06 eV with the supercell's settings. Spin–orbit coupling is left out, and may narrow that gap by up to a few tenths of an eV. The chemical potentials are bounded by the crystal's competing phases, calculated in our DFT code with r²SCAN at 0 K. Any lower form of its own formula is ignored.", "p-type limit: −0.36 eV, counted from the valence-band top into the gap, and so inside the band. Only with the Fermi level there would Te on Sn (2+) cost nothing. This is in the growth that favours p-type doping most, with chemical potentials, counted from the elements at 0 K, of −1.16 eV for Pt, −0.08 eV for Sn and −0.45 eV for Te, in equilibrium with solid SnTe (structure by analogy) and solid Pt₂Sn₃ from the Materials Project. The limit depends on how stable solid SnTe really is, for which only a predicted structure was used.", "In that growth, with the Fermi level at the valence-band top, the formation energies, in the order in which the donors would pin it, are 0.71 eV for Te on Sn (2+), 1.54 eV for Sn on Pt (4+), 1.53 eV for Sn on Pt (3+, spin 1/2), 1.30 eV for Sn on Pt (2+), 1.60 eV for Te on Pt (2+), 1.63 eV for the Te vacancy (2+), 3.60 eV for interstitial Sn (4+), 3.25 eV for interstitial Sn (3+, spin 1/2), 4.71 eV for interstitial Te (4+), 1.18 eV for Sn on Pt (+, spin 1/2), 3.33 eV for interstitial Sn (2+), 3.99 eV for Pt on Sn (2+), 4.44 eV for interstitial Te (2+) and 3.42 eV for Pt on Sn (+, spin 1/2). Where a defect costs more at a greater charge, by these energies it never takes that charge with the Fermi level in the gap. Te on Sn (2+) has 3 Pt at 2.68 Å and 1 Te at 2.86 Å, where Sn had 3 Pt at 2.68 Å and 1 Te at 2.87 Å.", "n-type limit: −0.96 eV, counted from the conduction-band bottom into the gap, and so inside the band. Only with the Fermi level there would the Pt vacancy (4−) and Sn on Te (2−) cost nothing. This is in the growth that favours n-type doping most, with chemical potentials, counted from the elements at 0 K, of −0.91 eV for Pt, −0.59 eV for Sn and −0.19 eV for Te, in equilibrium with solid PtTe₂ from the Materials Project.", "In that growth, with the Fermi level at the conduction-band bottom, the formation energies, in the order in which the acceptors would pin it, are 3.84 eV for the Pt vacancy (4−), 1.92 eV for Sn on Te (2−), 3.25 eV for the Pt vacancy (3−, spin 1/2), 2.78 eV for the Pt vacancy (2−), 3.36 eV for the Sn vacancy (2−), 3.51 eV for Pt on Sn (2−), 2.48 eV for the Pt vacancy (−, spin 1/2), 3.04 eV for the Sn vacancy (−, spin 1/2) and 3.17 eV for Pt on Sn (−, spin 1/2). Where a defect costs more at a greater charge, by these energies it never takes that charge with the Fermi level in the gap. Around the Pt vacancy (4−), its 3 nearest Sn (at first 2.68 Å away) move about 0.15 Å inwards, and its 3 nearest Te (at first 2.73 to 2.76 Å away) move about 0.05 Å inwards.", "The Pt vacancy (2+), the Pt vacancy (+), the Sn vacancy (2+), the Sn vacancy (+), the Te vacancy (4+), the Te vacancy (3+), interstitial Pt (2+), interstitial Pt (4+), interstitial Pt (3+), Pt on Sn (4+), Pt on Sn (3+), Pt on Te (2+), Pt on Te (+), Sn on Te (2+), Sn on Te (+), Te on Pt (4+), Te on Pt (+), Te on Pt (3+), Te on Sn (4+) and Te on Sn (3+) are left out, since each doesn't hold that charge here, and takes electrons from the valence band or from distant atoms. Te on Sn (+), the Sn vacancy (4−), the Sn vacancy (3−), the Te vacancy (2−), the Te vacancy (−), interstitial Pt (2−), interstitial Pt (−), interstitial Sn (2−), interstitial Sn (−), interstitial Te (2−), interstitial Te (−), Pt on Sn (4−), Pt on Sn (3−), Pt on Te (2−), Pt on Te (−), Sn on Pt (2−), Sn on Pt (−), Sn on Te (4−), Sn on Te (3−), Te on Pt (2−), Te on Pt (−), Te on Sn (2−), Te on Sn (4−), Te on Sn (−) and Te on Sn (3−) are left out, since each doesn't hold that charge here, and gives electrons to the conduction band or to distant atoms. Whether a defect holds a charge was tested only in PBEsol or r²SCAN, so a state that is left out might be held with the Fermi level between r²SCAN's band edge and HSE06's. The p-type limit lies beyond r²SCAN's own band edge, so such a state could pin the Fermi level sooner. A hole or an electron in a wide orbital that is made of a band's own states is taken to move with that band's edge from r²SCAN to HSE06. The formation energies above include that change, which is 0.31 eV for interstitial Sn (4+), 0.62 eV for Pt on Sn (2+), 0.31 eV for Sn on Pt (2+), 0.31 eV for Sn on Pt (4+), 0.46 eV for Sn on Pt (3+, spin 1/2), 0.15 eV for Sn on Pt (+, spin 1/2), 0.31 eV for Te on Pt (2+), −0.10 eV for the Pt vacancy (2−), −0.10 eV for the Pt vacancy (4−), −0.10 eV for the Pt vacancy (3−, spin 1/2), −0.19 eV for Pt on Sn (2−) and −0.05 eV for Pt on Sn (−, spin 1/2). Far inside a band, a charge state that wasn't calculated can form first. So may one that the defect doesn't hold at the band's edge. Such a limit can therefore be too hopeful, by up to about 1 eV.", "Another form of this crystal is 4 meV per atom lower, so this one may be unstable to a distortion that this supercell can't hold.", "The remaining notes are on the crystal's structure and ground state.", "Without spin–orbit coupling, a narrow gap in r²SCAN of a compound of Sb, Te, Hg or Tl can be too wide as well as too narrow."]}, "run_times": {"this_property": ["Our DFT code, r²SCAN single point (12 atoms, 36 k-points): 12 s on 4 vCPUs (AMD EPYC).", "Our DFT code, HSE06 single point with band energies, 3 runs (12 atoms, 54 k-points): from 5.0 min (bands at 6 k-points) to 7.9 min (bands at 9 k-points) on 16 vCPUs (Intel Xeon), summing to 20 min.", "Our DFT code, HSE06 single point (12 atoms, 54 k-points): 2.0 min on 16 vCPUs (Intel Xeon).", "Our DFT code, r²SCAN single point with band energies (12 atoms, 5×5×5 k-mesh, bands at 4 k-points): 37 s on 4 vCPUs (Intel Xeon).", "Our DFT code, r²SCAN DFPT permittivity and Born charges with their ground state (12 atoms, 36 k-points): 6.2 min on 16 vCPUs (Intel Xeon).", "Our DFT code, r²SCAN DFPT Γ-point phonons with their ground state (12 atoms, 36 k-points): 28 min on 16 vCPUs (Intel Xeon).", "pydefect, finite-size charge corrections, 154 runs: 2 to 4 s each on 4 vCPUs, summing to 6.2 min.", "Its runs, timed or not, include those on the perfect crystal, and any on an element, but not those behind its hull of competing phases."]}}